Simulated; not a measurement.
{"material": "amorphous Si₇₃Al₂₀B₇ oxynitride with 65% N", "family": "silicate glasses and oxynitrides", "design": {"base": "Si", "second": "B", "second_percent": 7, "third": "Al", "third_percent": 20, "fourth": null, "fourth_percent": 0, "nitrogen": 65}, "nominal_atomic_percent": {"Al": 8.31, "B": 2.91, "N": 38.0, "O": 20.46, "Si": 30.32}, "method": "The learned potential PET-MAD-S 1.6 cooled 6 melts of about 101 atoms (starting temperature 4100 to 4400 K) at 110 to 120 K/ps, with its pressure corrected to DFT's, to 45% of their starting temperature, and then to 300 K in a few ps. r²SCAN+rVV10 then relaxed each glass's atoms and volume at 0 K. Springs kept the hot anions from pairing. So fast a quench leaves more disorder than a real glass has, and the composition may really crystallise or unmix. VASP then calculated the cells in r²SCAN+rVV10 at one k-point, without spin. A cell counts as relaxed if no force is over 0.15 eV/Å. A learned potential proposes how the ions follow a strain or a field, and directions in which it slides are pinned. That can leave one cell's modulus a fifth too high. The moduli are Voigt's averages, an upper bound. Neighbours are counted within 1.32 times the cation's usual distance to its three nearest anions, and their means are over the cations. The mean bond length averages each kind of bond's median. The formation energy is from the elements' crystals and molecules, whose runs had their own cutoff and k-meshes, with no correction. The electrons' responses are plain r²SCAN's. The spectrum is of independent electrons on a finer mesh, with the empty bands raised by HSE06's shift. Tauc's line is fitted where α is 30,000 to 200,000 per cm, and no gap is given where it ends well below the cells' lowest transitions. The index is at 633 nm, from ε∞ in a finite field, with that spectrum's dispersion.", "check_against_measurements": {"summary": "Against measurements on dense films and bulk glasses of oxides and oxynitrides, this method's mean error, and its root-mean-square error in a change, were: density 1% low and 5% (45 cases); Young's modulus 18% low and 21% (29 cases); index 1% high and 3% (34 cases); dielectric constant κ 3% low and 37% (76 cases); Tauc gap 13% low and 23% (31 cases, and 1 with no value). Over amorphous materials of all sorts, they were 1% high and 2% for 50 bond lengths, and 1% high and 13% for 53 coordination numbers. No formation energy or thermal conductivity was compared.", "properties": {"density": {"bar": "met", "least_change_taken_as_resolved": "12%"}, "Young's modulus": {"bar": "missed, with an error in a change of 21% (23% among films), against a bar of 11% and 64% for predicting no change", "least_change_taken_as_resolved": "26%"}, "refractive index": {"bar": "missed, with an error in a change of 4.1% among films, against a bar of 3.5% and 19% for predicting no change", "least_change_taken_as_resolved": "7%"}, "dielectric constant κ": {"bar": "missed, with an error in a change of 37% (45% among films), against a bar of 15% and 90% for predicting no change", "least_change_taken_as_resolved": "57%"}, "Tauc gap": {"bar": "missed, with an error in a change of 23%, against a bar of 9% and 39% for predicting no change", "least_change_taken_as_resolved": "26%"}, "mean bond length": {"bar": "missed, with an error in a change of 2.7% among films, against a bar of 2% and 22% for predicting no change", "least_change_taken_as_resolved": "4%"}, "mean coordination number": {"bar": "missed, with an error in a change of 13% (15% among films), against a bar of 10% and 69% for predicting no change", "least_change_taken_as_resolved": "17%"}}}, "density_g_per_cm3": {"mean": 2.884, "standard_error": 0.029, "cells": 6}, "youngs_modulus_gpa": {"mean": 188.239, "standard_error": 5.578, "cells": 6}, "refractive_index": {"mean": 1.882, "standard_error": 0.011, "cells": 4}, "static_dielectric_constant": {"mean": 7.868, "standard_error": 0.3, "cells": 4}, "tauc_gap_ev": {"mean": 4.917, "standard_error": 0.089, "cells": 4}, "mean_coordination": {"mean": 3.968, "standard_error": 0.015, "cells": 6}, "mean_bond_length_angstrom": {"mean": 1.724, "standard_error": 0.003, "cells": 6}, "formation_energy_ev_per_atom": {"mean": -1.677, "standard_error": 0.009, "cells": 6}, "reuss_lower_bound_on_youngs_modulus_gpa": 174.948, "neighbours": {"Al": {"N": {"number": 2.82, "median_distance_angstrom": 1.879}, "O": {"number": 1.42, "median_distance_angstrom": 1.832}}, "B": {"N": {"number": 2.222, "median_distance_angstrom": 1.459}, "O": {"number": 0.889, "median_distance_angstrom": 1.402}}, "N": {"Al": {"number": 0.613, "median_distance_angstrom": 1.879}, "B": {"number": 0.174, "median_distance_angstrom": 1.459}, "Si": {"number": 2.313, "median_distance_angstrom": 1.729}}, "O": {"Al": {"number": 0.577, "median_distance_angstrom": 1.832}, "B": {"number": 0.13, "median_distance_angstrom": 1.402}, "Si": {"number": 1.593, "median_distance_angstrom": 1.639}}, "Si": {"N": {"number": 2.907, "median_distance_angstrom": 1.729}, "O": {"number": 1.071, "median_distance_angstrom": 1.639}}}, "spectrum": {"note": "Near and below the gap it includes the defect states that so fast a quench leaves.", "photon_energy_ev": [3.9, 4.4, 4.9, 5.4, 5.9, 6.4, 6.9, 7.4, 7.9], "epsilon_2": [0.0, 0.005, 0.035, 0.148, 0.335, 0.737, 1.116, 1.633, 2.189]}, "notes_on_the_results": {"remarks": ["HSE06's highest filled and lowest empty levels at Γ, which may be a defect's, lie 4.53, 4.48, 4.22, 4.23 eV apart in the cells. It puts the six levels on each side of the gap 0.93 eV further apart, on average, than r²SCAN does.", "Tauc's line is fitted to the cells' mean r²SCAN spectrum of independent electrons, raised by that much, where α is 30,000 to 200,000 cm⁻¹. α first reaches 10,000 cm⁻¹ at 5.20 eV and 100,000 cm⁻¹ at 6.40 eV.", "The cells' own indices are 1.852, 1.900, 1.877, 1.900, and those cells' mean density is 2.913 g/cm³."]}, "run_times": ["melt and quench on the learned potential PET-MAD-S 1.6 (with VASP's single points, to correct its pressure), 6 runs (99 to 101 atoms): 6,069 to 8,534 s each on 4 vCPUs (AMD EPYC, Intel Xeon).", "r²SCAN+rVV10 relaxation in VASP, 6 runs (99 to 101 atoms): 168 to 601 s each on 16 vCPUs (AMD EPYC, Intel Xeon).", "r²SCAN response to a field in VASP, 4 runs (99 to 101 atoms): 397 to 1,093 s each on 16 vCPUs (AMD EPYC, Intel Xeon).", "r²SCAN+rVV10 force constants in VASP, 4 runs (99 to 101 atoms): 351 to 1,055 s each on 16 vCPUs (AMD EPYC, Intel Xeon).", "r²SCAN+rVV10 elastic constants in VASP, 6 runs (99 to 101 atoms): 677 to 3,846 s each on 16 vCPUs (AMD EPYC, Intel Xeon).", "HSE06 levels in VASP, 4 runs (99 to 101 atoms): 71 to 164 s each on 16 vCPUs (AMD EPYC, Intel Xeon).", "r²SCAN optical spectrum in VASP, 4 runs (99 to 101 atoms): 468 to 707 s each on 16 vCPUs (AMD EPYC)."]}